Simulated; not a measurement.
{"fragment": "NbBr5", "formula": "NbBr5", "covered_by": "Cl*, 12 in the cell, or 7.8 a nm²", "face": "NbSi₂(10-12)", "about": "Part of a network of reactions for the thermal atomic layer deposition of NbSi2 on itself. The slab was cut from the crystal at rev-vdW-DF2's lattice (a = 4.810, c = 6.607 Å), and is 7.6 Å thick, with its lowest 52% of atoms held and Si outermost. In rev-vdW-DF2 it had the lowest surface energy, by only 1 to 3%, of 24 endings of 6 low-index faces that aren't polar, each in its smallest cell, at chemical potentials midway between those of the film's equilibria with its two neighbouring solids. In rev-vdW-DF2's tests of this slab with Cl, CO and an adatom, a finer k-mesh than the energies' moved an energy of adsorption by up to 0.006 eV (0.5%), a wider cell (where the site was the same) by 0.01 eV (1.0%), and more held layers by 0.03 eV (2.5%), where the percentages are of those energies' mean size.", "method": "Plane-wave PAW DFT in our DFT code. rev-vdW-DF2 made the structures and vibrations, from starts that learned potentials proposed, and r²SCAN+rVV10, optB88-vdW and RPBE are single points on those structures. optB88-vdW is close kin to rev-vdW-DF2, so their agreement shows little. RPBE has no dispersion, so it binds large fragments too weakly, to the slab and to each other. A star marks what is adsorbed. Energies are electronic, with no zero-point energy unless they say so. PET-MAD ran with D3 dispersion. The slab is Nb27Si60, with its lowest 45 atoms held, in a cell of 1.53 nm² by 27.5 Å, with a dipole correction. Its k-mesh is 2×2 shifted for structures and 3×3 shifted for energies, which are extrapolated from a Gaussian smearing of 0.2 eV. Each energy had a search for lower electronic states. rev-vdW-DF2's also tested for a magnet, and the other methods have spin only where it found one. In a bond or a structure the slab's atoms are marked (s) and the layer's (l), and z is from the slab's highest atom under the layer alone. Atoms count as bonded within 1.22 times the sum of their covalent radii plus 0.1 Å, and hollows of different stacking aren't told apart. Wavenumbers are with the slab held still, so by the reduced mass the stretch of a bond to one of its atoms is too low, by up to about half where that atom is much the lighter. The layer is held still too, so the stretch of a heavy atom's bond to one of its light atoms can be several times too low. The layer's copies are spectators, and whatever the equation names is added to them. Every structure has that same count, which stay whole on the slab but are arranged anew, and its energy is taken against the layer alone, as its own search arranged it, which needn't be the lowest way. What is added can squeeze the spectators into the rest of a small cell, which can cost more than on a wide face at this coverage. Only a metal atom that is added, bare or in a complex, may bond to spectators, and not if one of its ligands is their like. Any other bond to one counts as another species, and so as another step. Whether such a layer would form, or last at a process's temperature, isn't tested here.", "the_layer_alone_in_rev-vdW-DF2": {"copies_by_their_bonds": {"Cl to 1 Nb and 1 Si": 6, "Cl to 1 Si": 5, "Cl to 1 Nb": 1}, "it_rebuilds_the_face": "It moves atoms of the slab by up to about 1.1 Å."}, "known_errors": ["Against 9 binding energies of H, O and small molecules on Ru, Rh and Ir, derived from measurements, the mean absolute error was 0.33 eV (29% of the mean size) in rev-vdW-DF2, 0.49 (43%) in r²SCAN+rVV10, 0.33 (29%) in optB88-vdW and 0.29 (25%) in RPBE. In rev-vdW-DF2, all of them were too strong. RPBE's error is mostly that of NH₃ and two alkanes, which it binds too weakly or not at all. In rev-vdW-DF2, 7 differences between them of over 0.2 eV (0.61 on average) were 25% off, and 100% had the right sign. So rev-vdW-DF2 missed our pass mark (0.2 eV and 25%, with differences under 50% off and 85% right in sign). Trends between faces are barely tested. No measured case had a halogen, a precursor or a large ligand, or was on Mo or a compound.", "In all 26 whole reactions that were checked against tabulated enthalpies (of metal halides, carbonyls and RuO₄), all four methods put the way from the gaseous precursor to the film too far uphill, by a mean 1.6 to 1.9 eV a molecule (47% to 57% of the mean size). Their spread doesn't show this error, and how it's shared among the steps is unknown.", "That check is of clean faces. Among spectators only two values were checked, water's binding among O on Ru and CO's barrier to burning among O on Rh (with 0.44 of a layer, against the measured 0.5), and the mean absolute error was 0.18 eV (20% of the mean size) in rev-vdW-DF2, 0.33 (37%) in r²SCAN+rVV10, 0.18 (21%) in optB88-vdW and 0.27 (30%) in RPBE. These are too few for a pass.", "A lower arrangement may exist. A fragment that is no step's reactant has seldom had such a start.", "Of 161 random states and tops on covered faces, a search twice as long from another seed found one lower by over 0.1 eV for 29 (18%), by 1.12 eV at most, and only a higher one for 25. It found one for 1 of the 2 that had none.", "In 14 random cases with no spin in the narrower cells, VASP's r²SCAN+rVV10 gave the saddles' heights over their two ends within 0.008 eV of this program's on average (1.0% of their mean size), and 0.04 eV at worst."], "search": "The learned potential PET-MAD relaxed 112 starts, and then 240 changes to the lowest. The starts brought the free molecule down onto the layer or into a hole in it, or took its poses from the clean face, so a lower form may lie behind a barrier. Some were set aside, as one of the slab's atoms left its site (6 starts); it broke up (5 starts); a spectator rose out of contact with the slab (3 starts). Another learned potential relaxed the lowest again. DFT relaxed 5 of the proposed structures.", "reaction": "NbBr5(g) → NbBr5*", "its_energy_eV": {"covered": {"rev-vdW-DF2": -0.49, "r²SCAN+rVV10": -0.54, "optB88-vdW": -0.68, "RPBE": 0.32, "range": "1.00 eV, 197% of their mean size (0.19 eV without RPBE)", "signs": "differ, but only by RPBE's"}, "clean": {"rev-vdW-DF2": -2.9, "r²SCAN+rVV10": -2.97, "optB88-vdW": -2.74, "RPBE": -1.08}}, "rise_from_the_clean_face_eV": {"rev-vdW-DF2": 2.4, "r²SCAN+rVV10": 2.43, "optB88-vdW": 2.05, "RPBE": 1.4, "range": "1.03 eV, 50% of their mean size (0.38 eV without RPBE)", "signs": "agree"}, "in_rev-vdW-DF2": {"bonded": "it lies clear of the slab", "bonded_on_the_clean_face": "Nb to 2 Nb and 5 Si; Br to 1 Nb (×2); Br to 1 Si (×2)", "bonds_to_the_slab_Å": "none, and the nearest contact is 4.54 Å", "own_bonds_Å": {"Nb1–Br2": 2.44, "Nb1–Br3": 2.49, "Nb1–Br4": 2.42, "Nb1–Br5": 2.49, "Nb1–Br6": 2.45}, "bader_charge_e": 0.02, "bader_charges_e": {"Nb1": 1.98, "Br2": -0.38, "Br3": -0.41, "Br4": -0.37, "Br5": -0.41, "Br6": -0.39}, "work_function_eV": {"the_layer_alone": 5.55, "with_it": 5.47}, "wavenumbers_cm-1": "11 13 14 16 22 24 36 45 95 100 106 116 117 183 227 280 296 307", "to_the_nearest_spectators_Å": ["Br6–Cl(l) 3.52", "Br2–Cl(l) 3.72", "Br2–Cl(l) 3.73"], "structure_Å": "Nb1 0.00 0.00 5.06; Br2 -1.29 -1.98 4.46; Br3 -1.95 1.41 4.42; Br4 -0.11 0.74 7.37; Br5 1.97 -1.45 5.52; Br6 1.38 1.31 3.52; Cl(l) 2.14 3.46 0.84; Cl(l) -3.44 -2.36 1.44; Cl(l) 1.40 -2.26 1.89"}, "notes": ["NbBr5* is bound differently on the clean face (Nb to 2 Nb and 5 Si; Br to 1 Nb (×2); Br to 1 Si (×2)), so the two faces' values are of unlike states."], "doubts": ["Some of these results are doubtful; see the notes after them."], "notes_on_the_results": {"doubts": ["NbBr5*, with the layer, moves an atom of the slab by about 1.07 Å, so it doesn't simply lie on the face as that was cut.", "In rev-vdW-DF2 1 of 5 starts of NbBr5* didn't stay as they were. The lowest of those moved an atom of the surface by 2.1 Å, 0.73 eV above the given state.", "In rev-vdW-DF2 1 of 5 starts of NbBr5* on the clean face didn't stay as they were. The lowest of those became NbBr3* + 2 Br*, 0.40 eV below the given state, which may be short-lived.", "On PET-MAD 44 of 112 starts of NbBr5* on the clean face broke up, so it may split as it lands. Its state is only the lowest that stayed whole."]}, "run_times": ["a search for a fragment's layers with the learned potential PET-MAD (107 atoms): 3,596 s on 16 vCPUs (AMD EPYC).", "anneals by molecular dynamics, and relaxations with a learned potential, and not DFT (99 atoms): 92 s on one shared H100.", "relaxations with a learned potential, and not DFT, 2 runs (99 to 105 atoms): 1 to 3 s each on one shared H100.", "rev-vdW-DF2 relaxation of a slab in our DFT code, 9 runs (99 to 105 atoms): 76 to 830 s each on 16 vCPUs (AMD EPYC, Intel Xeon).", "rev-vdW-DF2 single point on a slab in our DFT code, with a search for lower electronic states, 4 runs (99 to 105 atoms): 33 to 631 s each on 16 vCPUs (AMD EPYC, Intel Xeon).", "a search for a fragment's poses with the learned potential PET-MAD (93 atoms): 1,424 s on 16 vCPUs (Intel Xeon).", "a search for a fragment's poses among spectators with the learned potential PET-MAD (105 atoms): 1,821 s on 16 vCPUs (AMD EPYC).", "r²SCAN+rVV10 single point on a slab in our DFT code, with a search for lower electronic states, 2 runs (99 to 105 atoms): 243 to 432 s each on 16 vCPUs (Intel Xeon).", "optB88-vdW single point on a slab in our DFT code, with a search for lower electronic states, 2 runs (99 to 105 atoms): 74 to 150 s each on 16 vCPUs (AMD EPYC, Intel Xeon).", "RPBE single point on a slab in our DFT code, with a search for lower electronic states, 2 runs (99 to 105 atoms): 42 to 134 s each on 16 vCPUs (AMD EPYC, Intel Xeon).", "rev-vdW-DF2 force constants of an adsorbate by finite differences in our DFT code (105 atoms): 522 s on 16 vCPUs (AMD EPYC).", "rev-vdW-DF2 relaxation with a molecule's height held in our DFT code, with the learned potential PET-MAD choosing the steps (105 atoms): 528 s on 16 vCPUs (Intel Xeon)."]}